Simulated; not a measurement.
{"formula": "Ba4AgAu", "space_group": "C2/c", "property": "plasma frequency and Fermi velocity", "method": {"name": "r²SCAN+rVV10", "program": "The DFT code and BoltzTraP2 26.3.1", "known_error": "In our tests on 28 metals, its plasma frequencies missed the measured ones by 13% in the median and were mostly too high, most of all in the magnets Fe and FeSn, at 1.7 and 2.6 times the measured."}, "notes": ["BoltzTraP2 interpolated the bands from 2920 irreducible k-points. The sums over the Fermi surface are at 300 K, without spin–orbit coupling. The plasma frequency is Drude's, unscreened. All electrons are taken to have one mean free path λ, which isn't calculated. Correlations that make electrons heavier are left out.", "These are the figures of the magnetic order that is given, and can change much with that order."], "caution": "The crystal's structure or ground state is in some doubt; see the notes after the results.", "structure": {"cell": {"a": 9.539, "b": 18.589, "c": 8.134, "beta": 125.74}, "sites": [["Ba", "8f", 0.2432, 0.1883, 0.2469], ["Ba", "8f", 0.2439, 0.0564, 0.7438], ["Ag", "4e", 0, 0.5695, 0.25], ["Au", "4e", 0, 0.0678, 0.25]], "relaxed_in": "r²SCAN+rVV10", "starting_structure": "a calculated one from the Alexandria database"}, "values": {"plasma_frequency_eV": 1.68, "rms_fermi_velocity_1e5_m_per_s": 2.52, "resistivity_times_mean_free_path_1e-16_ohm_m2": 48.2, "lowest_plasma_frequency_eV": 1.53, "highest_plasma_frequency_eV": 1.77, "resistivity_times_mean_free_path_along_best_axis_1e-16_ohm_m2": 43.1, "resistivity_times_mean_free_path_along_worst_axis_1e-16_ohm_m2": 54.9}, "ground_state": {"method": "r²SCAN+rVV10", "program": "dft", "energy_above_hull_meV_per_atom": null, "magnetic_order": "antiferromagnetic"}, "notes_on_the_results": {"notes": ["The plasma frequency is 1.77 eV at 5° from the normal to the ab plane, 1.71 along b and 1.53 at 5° from a, with a root mean square of 1.68. On their own k-mesh, these sums have 0.83 states per eV and atom at the Fermi level.", "The resistivity times λ is 43.1 × 10⁻¹⁶ Ω m² at 8° from the normal to the ab plane, 48.1 along b and 54.9 at 8° from a, with a harmonic mean of 48.2.", "The remaining notes are on the crystal's structure and ground state.", "The spin density's absolute value adds up to 1.45 μB per formula unit, and the moments within atomic spheres, without their signs, to 0.06. Before it's relaxed, this state lies 5.2 meV per atom below the one without spin, and 5.1 on a finer k-mesh. DFT often gives a metal weak moments that the real one lacks, so this one's may not be real.", "The lowest ferrimagnetic state lies 1.9 meV per atom above this one, with the full k-points and before either is relaxed.", "A further run with spin–orbit coupling ended with markedly other moments than the ground state's, which may or may not be the coupling's doing.", "The energy above the hull has no value, since the competing phases weren't searched for spins that no one atom holds, which could lower them too. The crystal's state without spin lies at least 57 meV per atom above the hull, by our list of measured and predicted phases in the same method, and perhaps much more."]}, "run_times": {"this_property": ["r²SCAN+rVV10 single point with band energies, 16 runs (24 atoms, 96 k-points, spin-polarised): from 6.5 min (bands at 28 k-points) to 25 min (bands at 584 k-points) on 16 vCPUs (Intel Xeon), summing to 3.7 h.", "BoltzTraP2, band interpolation and Boltzmann transport, 6 runs (24 atoms, 28 bands): from 4 s (28 irreducible k-points) to 70 s (2,920 irreducible k-points) on 16 vCPUs, summing to 1.7 min.", "Together these used 59 vCPU-hours."]}}